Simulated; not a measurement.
{"formula": "HgIn2UI6", "space_group": "P1", "property": "electric field gradients and quadrupole couplings", "method": {"name": "r²SCAN+U (U = 1 eV on uranium)", "program": "dft", "known_error": "These runs use the DFT code's usual PAW data, as the ground state did."}, "notes": ["The gradients are for atoms at rest. Vzz is the tensor's principal value of largest size. A coupling is the size of eQVzz/h, for the isotope's tabulated quadrupole moment Q (Stone, IAEA, INDC(NDS)-0833, 2021). A site's number counts its element's sites in the structure's order.", "Spin–orbit coupling is left out, which can move the gradients at and beside Hg, In, U and I. In our tests it moved some heavy elements' by next to nothing, and Bi's in Bi₂Se₃ by over half.", "We haven't compared a gradient at Hg with measurement, so the known error doesn't cover it.", "The gradients are those of the magnetic state, whose order, uneven filling of the orbitals or slight distortion can give a site a gradient or an asymmetry that the structure's symmetry forbids. Where it makes a site's atoms differ, the largest is given. An NQR line leaves out the hyperfine field of that order, which would split it.", "The remaining notes are on the crystal's structure and ground state.", "The ground state's moments on uranium are the spins alone, without the orbital moments that spin–orbit coupling brings. The real moments on uranium, and their order, may be quite different, or they may vanish.", "In our tests on UO₂, CeO₂ and CeF₃, the gap in r²SCAN+U was about 1 to 3 eV too narrow (against the measured gaps in Chen and Kaltsoyannis, J. Phys. Chem. C 126, 11426, 2022; Lukens et al., Chemical Science, 2023; and Itoh et al., Journal of Luminescence, 2009).", "r²SCAN+U can choose the wrong magnetic order, or give one to a crystal that really has none."], "caution": "Some of these results are doubtful; see the notes after them.", "structure": {"cell": {"a": 8.178, "b": 8.318, "c": 8.48, "alpha": 83.72, "beta": 62.64, "gamma": 63.08}, "sites": [["Hg", "1a", 0, 0, 0], ["In", "1a", 0.1695, 0.9992, 0.2882], ["In", "1a", 0.3566, 0.5805, 0.9539], ["U", "1a", 0.0786, 0.5061, 0.6156], ["I", "1a", 0.2899, 0.2637, 0.8253], ["I", "1a", 0.3339, 0.7084, 0.5506], ["I", "1a", 0.4168, 0.258, 0.2712], ["I", "1a", 0.727, 0.7407, 0.9559], ["I", "1a", 0.8461, 0.2836, 0.664], ["I", "1a", 0.8779, 0.7629, 0.4099]], "relaxed_in": "r²SCAN+U (U = 1 eV on uranium)", "starting_structure": "a calculated one from the Alexandria database"}, "values": {"sites": {"Hg": {"Vzz_1e21_V_per_m2": 1.94, "asymmetry": 0.56, "Vzz_axis": "at 30° to its shortest bond (to In)", "isotope": "201Hg", "quadrupole_coupling_size_MHz": 18.1, "highest_NQR_line_MHz": 9.52}, "In1": {"Vzz_1e21_V_per_m2": -3.33, "asymmetry": 0.46, "isotope": "115In", "quadrupole_coupling_size_MHz": 62.1, "highest_NQR_line_MHz": 10.2}, "In2": {"Vzz_1e21_V_per_m2": -4.19, "asymmetry": 0.39, "isotope": "115In", "quadrupole_coupling_size_MHz": 78.2, "highest_NQR_line_MHz": 12.9}, "U": {"Vzz_1e21_V_per_m2": null}, "I1": {"Vzz_1e21_V_per_m2": -17.0, "asymmetry": 0.07, "isotope": "127I", "quadrupole_coupling_size_MHz": 283, "highest_NQR_line_MHz": 84.8}, "I2": {"Vzz_1e21_V_per_m2": -17.1, "asymmetry": 0.46, "isotope": "127I", "quadrupole_coupling_size_MHz": 285, "highest_NQR_line_MHz": 82.4}, "I3": {"Vzz_1e21_V_per_m2": -9.99, "asymmetry": 0.88, "isotope": "127I", "quadrupole_coupling_size_MHz": 166, "highest_NQR_line_MHz": 44.8}, "I4": {"Vzz_1e21_V_per_m2": -15.8, "asymmetry": 0.87, "isotope": "127I", "quadrupole_coupling_size_MHz": 263, "highest_NQR_line_MHz": 71.2}, "I5": {"Vzz_1e21_V_per_m2": -16.0, "asymmetry": 0.53, "isotope": "127I", "quadrupole_coupling_size_MHz": 266, "highest_NQR_line_MHz": 75.9}, "I6": {"Vzz_1e21_V_per_m2": -10.5, "asymmetry": 0.86, "isotope": "127I", "quadrupole_coupling_size_MHz": 175, "highest_NQR_line_MHz": 47.4}}}, "ground_state": {"method": "r²SCAN+U", "program": "dft", "energy_above_hull_meV_per_atom": 79, "magnetic_order": "antiferromagnetic", "kind_of_order_is_decided_in_this_method": false}, "notes_on_the_results": {"notes": ["In 10²¹ V/m², Vzz comes out as −6.68 (asymmetry 0.49) at U. That isn't given as a value, since the f shell may be partly filled, and this calculation can't be relied on for which of its orbitals are filled.", "Where the asymmetry is near 1, Vzz's sign and axis say little.", "The remaining notes are on the crystal's structure and ground state.", "The crystal's relaxation began in space group R3 with 10 atoms in the primitive cell, and didn't keep that symmetry.", "The magnetic order is undecided, since the lowest states are too close to rank with confidence.", "The electrons with a U may settle in several states, and this is the lowest that a search found in this cell. An order of f orbitals can distort a crystal far more here than it really does.", "The ground state's band edges weren't searched for again with spin–orbit coupling, so its gap with that may be too wide."]}, "run_times": {"this_property": ["r²SCAN+U single point with electric field gradients (20 atoms, 60 k-points, spin-polarised): 7.1 min on 16 vCPUs (Intel Xeon)."]}}